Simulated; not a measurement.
{"formula": "CaV3O8", "space_group": "C2/m", "property": "a calculation that gave no result", "of": {"calculation": "a core-hole calculation", "settings": {"element": "O", "functional": "r2scan+u"}}, "method": {"name": "a core-hole calculation in r²SCAN+U, for the crystal as relaxed in r²SCAN+U (U = 1 eV on V)", "program": "dft"}, "notes": ["The remaining notes are on the crystal's structure and ground state.", "r²SCAN+U can choose the wrong magnetic order, or give one to a crystal that really has none.", "A U can give moments to a compound with one d electron that really has none, as it does the metal SrVO₃, and VO₂, whose ions really pair."], "caution": "The crystal's structure or ground state is in some doubt; see the notes after the results.", "structure": {"cell": {"a": 8.387, "b": 5.614, "c": 6.78, "beta": 90.91}, "sites": [["Ca", "2a", 0, 0, 0], ["V", "2c", 0, 0, 0.5], ["V", "4i", 0.3629, 0, 0.726], ["O", "4i", 0.2172, 0, 0.5434], ["O", "4i", 0.2794, 0, 0.9427], ["O", "8j", 0.0237, 0.2402, 0.2903]], "relaxed_in": "r²SCAN+U (U = 1 eV on V)", "starting_structure": "a calculated one from the Open Quantum Materials Database"}, "ground_state": {"method": "r²SCAN+U", "program": "dft", "energy_above_hull_meV_per_atom": 16, "magnetic_order": "ferromagnetic", "kind_of_order_is_decided_in_this_method": false}, "notes_on_the_results": {"notes": ["The DFT code gave no binding energy, since with the hole the supercell's moments or occupations changed by more than it allows for a hole.", "The remaining notes are on the crystal's structure and ground state.", "Learned potentials relaxed some other structures of this formula and put them higher, and DFT didn't calculate them, so one may still be lower.", "The magnetic order is undecided, since the lowest states are too close to rank with confidence.", "The gap depends on the order: in r²SCAN+U and on the same k-points, another state, with opposed spins and no net moment, has a gap that is 0.19 eV wider."]}, "run_times": {"this_calculation": ["r²SCAN+U single point (12 atoms, 48 k-points, spin-polarised): 6 s on 4 vCPUs (AMD EPYC).", "PBEsol+U DFPT permittivity and Born charges with their ground state (12 atoms, 245 k-points, 384-point k-mesh for the field's response in a reduced basis, spin-polarised): 2.8 min on 16 vCPUs (AMD EPYC).", "pydefect, image-charge correction: 2 s on 4 vCPUs (Intel Xeon).", "r²SCAN+U ΔSCF core-level binding energy from a ground state and a core-hole run, with its final state rejected (48 atoms, 12 k-points, spin-polarised): 1.7 min on 16 vCPUs (AMD EPYC).", "Together these used 73 vCPU-minutes."]}}